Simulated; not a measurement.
{"subject": "α-Ga₂O₃ with F on 2.08% of the O sites (1.3×10²¹ cm⁻³)", "series": ["Dopants on 2.08% of the O sites of α-Ga₂O₃ (1.3×10²¹ cm⁻³)", "F on O in α-Ga₂O₃"], "host": {"name": "α-Ga₂O₃", "space_group": "R-3c", "conventional_vectors_ang": {"a": [4.986, 0.0, 0.0], "b": [-2.493, 4.318, 0.0], "c": [0.0, 0.0, 13.444]}, "about": "Its lattice was relaxed beforehand in our DFT code, with r²SCAN.", "conduction_edge_at": "Γ", "valence_edge_at": "0.45 of the way from Γ to X"}, "cell": {"about": "One neutral dopant in a periodic cell with the undoped lattice, so the dopants form an ordered array, all of them substitutional, with no pairs, clusters or compensating defects. It doesn't show whether so much can be dissolved, or how much of it would be active in a real sample. In particular, one neutral dopant can't form a negative DX centre by taking another's electron.", "formula": "Ga32O47F", "nearest_dopants_apart_ang": 10.0, "vectors_ang": [[4.986, 8.635, 0.0], [4.986, -8.635, 0.0], [-4.986, -2.878, -8.962]]}, "structure": {"method": "r²SCAN in VASP 6.6.1 (our patched build), on a k-mesh of 3×3×3, through Γ, with our own optimiser. PBEsol first relaxed 6 starts with no symmetry in a cell of 80 atoms: the dopant on its site, with its neighbours moved out or in, with a bond broken in either of two ways, and shaken. r²SCAN then relaxed the lowest few there, each with the symmetry that it nearly had, and the best once more with no symmetry and a bond stretched. A form with less symmetry is taken only if it's lower by about 0.03 eV. In r²SCAN, a dopant whose valence differs from the replaced atom's began with a moment, and unless one is given lost it, or was lower without it. A hybrid's own relaxation, which wasn't run, might trap a carrier that this leaves free.", "site": "O site, beside 4 Ga", "point_group": "2", "keeps_the_site's_symmetry": true, "dopant's_move_ang": 0.13, "bonds_ang": ["Ga 2.022", "Ga 2.022", "Ga 2.281", "Ga 2.281"], "the_replaced_atom's_bonds_ang": ["Ga 1.927", "Ga 1.927", "Ga 2.071", "Ga 2.071"], "atoms_near_the_dopant_ang": ["F 0.000 0.000 0.000", "Ga 0.925 -1.542 0.926", "Ga 0.925 1.542 -0.926", "Ga -1.727 0.016 -1.490", "Ga -1.727 -0.016 1.490", "O -2.359 1.270 -0.009", "O -2.359 -1.270 0.009", "O -0.652 1.428 -2.214", "O -0.652 -1.428 2.214", "O 1.609 0.149 -2.238", "O 1.609 -0.150 2.238", "O -0.874 -1.532 -2.203", "O -0.874 1.532 2.203", "O 2.584 -1.315 0.008", "O 2.584 1.315 -0.008", "O 0.109 -3.002 0.012", "O 0.109 3.002 -0.012", "Ga -1.623 -2.866 -0.810", "Ga -1.623 2.866 0.810", "Ga 0.852 -1.432 -3.051", "Ga 0.852 1.432 3.051", "Ga 3.352 0.000 -1.420", "Ga 3.352 0.000 1.420", "O 1.606 2.794 -2.278", "O 1.606 -2.794 2.278", "Ga 0.858 -1.436 3.703", "Ga 0.858 1.436 -3.703", "O 1.830 -2.876 -2.237", "O 1.830 2.875 2.237", "O -3.429 0.131 -2.261", "O -3.429 -0.131 2.261"]}, "lattice_strain": {"method": "r²SCAN in VASP 6.6.1 (our patched build): the doped cell's stress, less the undoped cell's and corrected for the plane waves' cutoff and the forces left on its atoms, over the host's stiffness. This is the strain that would free the cell, to first order, averaged over the dopant's orientations. It includes the free carriers' own effect. The bands below are at the undoped lattice, and the gap's further change is the undoped host's under this strain, in r²SCAN.", "known_error": "Against measured lattices, for 17 dopants in Si, Ge, diamond, GaAs, GaSb and two oxides, the median error in the strain over the dopants' density was 0.25 Å³, or 9%, with every sign right, which passed our check. In those oxides, Nb's in SrTiO₃ was 1% too large, and Sn's in In₂O₃ 37% too small. It has no layered host.", "mean_linear_strain_percent": 0.353, "by_axis_percent": {"across c": 0.368, "along c": 0.321}, "linear_strain_over_the_dopants'_density_ang3": 2.72, "gap's_further_change_eV": -0.119}, "bands": {"method": "Each method is a self-consistent run in VASP 6.6.1 (our patched build) on the structure above, with a Gaussian smearing of 0.08 eV and no spin–orbit coupling. Our own script unfolds its orbitals by projecting them on the host's Bloch states. A doped cell's band edge is where most of the weight of the host's edge state has gone, so the dopant's own states may lie in the gap beyond it. Where the dopant splits degenerate states, an edge or valley is the mean of those that fold onto one k-point of the cell. Changes are from the same cell with no dopant, and an edge's own shift is against the mean potential at the cores of the host's atoms beyond the dopant's neighbours. A share on an atom is that of the weight within all the atoms' spheres. Carriers count as free where over half of their orbital (or 35%, if that gives a whole number of them) lies on the host's few states nearest the edge, or nearly all on its nearest dozen, and the edge itself holds some. Two filled orbitals that share one such state evenly count as one. The plane waves reach 430 eV, with the PAW files F, Ga_d_GW and O_GW. The undoped host's Fermi surface for that many carriers comes from fine k-meshes of its primitive cell, in the same method, at 0 K, and gives the rigid bands' values. The unfolded band's shift and slope at one pair of k-points then give the values with the dopant, and those with the same carriers in a uniform background in its place. Those points lie away from the array's Bragg planes, on HSE06's surface for the nearest of 0.5, 1, 2 or 3 carriers in the cell. An ordered array also slows an orbital just by mixing in the host's states that it folds nearby, as a random alloy wouldn't. So the slope is divided by that which the same mixture of up to 14 of the nearest would have in the rigid bands. The Fermi level and the edges keep the array's repulsion between those states, except among nearly level ones, whose mean is taken. The optical mass is ne²/ε₀ωp², with ωp unscreened, so a measured plasma edge lies lower by about √ε∞. It has no enhancement by phonons. None of these functionals has the carriers' dynamical screening, which narrows a real doped crystal's gap, and only the hybrid has part of their exchange. The array folds host states near the conduction edge onto each other, and the dopant's self-consistent potential mixes them. The scattering potential is the root-mean-square matrix element between those that first become nearly level, about 1.31 eV from the edge and 0.70 Å⁻¹ apart, times the cell's volume. Where a second band is nearly level at the same wavevector, the mean includes the element with it too, which may be zero by symmetry. In the Born approximation the rate of scattering between them goes as its square. It isn't a mobility, and says nothing of scattering between other states. It's left out where the dopant mixes them strongly with further levels.", "known_error": "The masses missed our check against measured plasma energies: for 10 pairs of host and dopant, HSE06's median error was 32%, and the meta-GGAs' 19 to 34%. In HSE06, Mo in In₂O₃ got no mass, and counts as a miss. P in Ge was within 1%, Sn in In₂O₃ about 10% too light, C in GaAs 45% too heavy, and Nb in SrTiO₃ 65% too light. Two labs' masses for Al in ZnO themselves differ by a factor of 1.8. The rise of the absorption edge, or of the Fermi level over the valence edge, missed our check: for 10 donors in oxides and GaN, HSE06's was always above the measured one, by a median of 0.24 eV, or 82%, and the meta-GGAs' by 0.23 to 0.29 eV. It had the right order in 39 of the 41 pairs of one lab's samples that differ by over 0.05 eV. The gap's narrowing by carriers missed our check: for Si in β-Ga₂O₃ and Zn in GaAs, HSE06 gave only about 12% of that inferred from measurements, and the meta-GGAs about 5%. In our tests on F in ZnO and Al in Si, a cutoff of 620 eV with finer grids moved the meta-GGAs' change of gap, Fermi level and mass by at most 1%. For Al in 54 atoms of Si, a finer k-mesh moved HSE06's by 3%, 1% and under 1%. The array's shape matters. For 147 dopants in two shapes of cell, scaled to one concentration, r²SCAN's change of gap differed by a median of 0.012 eV (28% of it), and for one in ten by over 0.04 eV, or more than its own size. Between two shapes of cell, for 120 donors and acceptors in r²SCAN, the dopant's effect on the Fermi level differed by a median of 0.006 eV (2% of its depth), and for one in ten by over 0.04 eV (9%). Its effect on the mass differed by under 4% of the mass for nine in ten. ", "HSE06, a screened hybrid": {"k_mesh": "2×2×2, shifted off Γ", "spin": "It was run without spin.", "outcome": "Each dopant gives 1 free electron to the host's conduction band, or 1.3×10²¹ cm⁻³.", "undoped_gap_eV": 4.616, "gap_change_eV": -0.18, "conduction_edge": {"shift_eV": -0.224, "weight_kept_percent": 99, "on_the_dopant_percent": 0.5}, "valence_edge": {"shift_eV": -0.044, "weight_kept_percent": 95, "on_the_dopant_percent": 0.1}, "free_electrons": {"with_the_dopant": {"fermi_level_above_the_conduction_edge_eV": 1.322, "fermi_level_above_the_valence_edge_eV": 5.758, "optical_mass_in_electron_masses": 0.413, "unscreened_plasma_energy_eV": 2.08}, "undoped_in_a_uniform_background": {"gap_change_eV": -0.138, "fermi_level_above_the_conduction_edge_eV": 1.335, "optical_mass_in_electron_masses": 0.411, "unscreened_plasma_energy_eV": 2.09}, "undoped_with_rigid_bands": {"fermi_level_above_the_conduction_edge_eV": 1.294, "optical_mass_in_electron_masses": 0.422, "optical_mass_by_axis": {"across c": 0.414, "along c": 0.439}, "unscreened_plasma_energy_eV": 2.06, "states_at_the_fermi_level_per_eV_cm3": 1.9e+21}}, "band_at_the_fermi_surface": {"slope_over_the_undoped_band's": 1.02, "with_only_the_seven_nearest_put_down_to_the_array": 1.02, "with_the_array's_own_slowing": 1.01, "weight_kept_percent": 98, "on_the_dopant_percent": 0.8, "mostly_in_its_shell": "s", "on_the_replaced_atom_when_undoped_percent": 1.0}, "scattering_potential_for_electrons_eV_ang3": 35.0}, "r²SCAN, a meta-GGA": {"k_mesh": "3×3×3, through Γ", "spin": "It was run without spin.", "outcome": "Each dopant gives 1 free electron to the host's conduction band, or 1.3×10²¹ cm⁻³.", "undoped_gap_eV": 3.513, "gap_change_eV": -0.062, "conduction_edge": {"shift_eV": -0.104, "weight_kept_percent": 99, "on_the_dopant_percent": 0.5}, "valence_edge": {"shift_eV": -0.042, "weight_kept_percent": 95, "on_the_dopant_percent": 0.1}, "free_electrons": {"with_the_dopant": {"fermi_level_above_the_conduction_edge_eV": 1.273, "fermi_level_above_the_valence_edge_eV": 4.724, "optical_mass_in_electron_masses": 0.439, "unscreened_plasma_energy_eV": 2.02}, "undoped_in_a_uniform_background": {"gap_change_eV": -0.018, "fermi_level_above_the_conduction_edge_eV": 1.284, "optical_mass_in_electron_masses": 0.437, "unscreened_plasma_energy_eV": 2.02}, "undoped_with_rigid_bands": {"fermi_level_above_the_conduction_edge_eV": 1.28, "optical_mass_in_electron_masses": 0.438, "optical_mass_by_axis": {"across c": 0.43, "along c": 0.454}, "unscreened_plasma_energy_eV": 2.02, "states_at_the_fermi_level_per_eV_cm3": 2e+21}, "rigid_bands'_change_with_spin_orbit_coupling": {"fermi_level's_depth_eV": 0.0, "optical_mass_percent": 0}}, "band_at_the_fermi_surface": {"slope_over_the_undoped_band's": 1.0, "with_only_the_seven_nearest_put_down_to_the_array": 1.0, "with_the_array's_own_slowing": 0.99, "weight_kept_percent": 98, "on_the_dopant_percent": 0.8, "mostly_in_its_shell": "s", "on_the_replaced_atom_when_undoped_percent": 1.0}, "scattering_potential_for_electrons_eV_ang3": 30.0}, "TASK, a meta-GGA made for band gaps": {"k_mesh": "3×3×3, through Γ", "spin": "It was run without spin.", "outcome": "Each dopant gives 1 free electron to the host's conduction band, or 1.3×10²¹ cm⁻³.", "undoped_gap_eV": 4.579, "gap_change_eV": -0.076, "conduction_edge": {"shift_eV": -0.119, "weight_kept_percent": 99, "on_the_dopant_percent": 0.5}, "valence_edge": {"shift_eV": -0.043, "weight_kept_percent": 95, "on_the_dopant_percent": 0.1}, "free_electrons": {"with_the_dopant": {"fermi_level_above_the_conduction_edge_eV": 1.202, "fermi_level_above_the_valence_edge_eV": 5.704, "optical_mass_in_electron_masses": 0.448, "unscreened_plasma_energy_eV": 2.0}, "undoped_in_a_uniform_background": {"gap_change_eV": -0.036, "fermi_level_above_the_conduction_edge_eV": 1.214, "optical_mass_in_electron_masses": 0.445, "unscreened_plasma_energy_eV": 2.0}, "undoped_with_rigid_bands": {"fermi_level_above_the_conduction_edge_eV": 1.208, "optical_mass_in_electron_masses": 0.446, "optical_mass_by_axis": {"across c": 0.438, "along c": 0.465}, "unscreened_plasma_energy_eV": 2.0, "states_at_the_fermi_level_per_eV_cm3": 2e+21}}, "band_at_the_fermi_surface": {"slope_over_the_undoped_band's": 1.0, "with_only_the_seven_nearest_put_down_to_the_array": 1.0, "with_the_array's_own_slowing": 0.99, "weight_kept_percent": 98, "on_the_dopant_percent": 0.7, "mostly_in_its_shell": "s", "on_the_replaced_atom_when_undoped_percent": 1.0}, "scattering_potential_for_electrons_eV_ang3": 29.0}, "LAK, a meta-GGA made for gaps and bonding": {"k_mesh": "3×3×3, through Γ", "spin": "It was run without spin.", "outcome": "Each dopant gives 1 free electron to the host's conduction band, or 1.3×10²¹ cm⁻³.", "undoped_gap_eV": 3.834, "gap_change_eV": -0.066, "conduction_edge": {"shift_eV": -0.107, "weight_kept_percent": 99, "on_the_dopant_percent": 0.5}, "valence_edge": {"shift_eV": -0.041, "weight_kept_percent": 95, "on_the_dopant_percent": 0.1}, "free_electrons": {"with_the_dopant": {"fermi_level_above_the_conduction_edge_eV": 1.25, "fermi_level_above_the_valence_edge_eV": 5.018, "optical_mass_in_electron_masses": 0.44, "unscreened_plasma_energy_eV": 2.02}, "undoped_in_a_uniform_background": {"gap_change_eV": -0.014, "fermi_level_above_the_conduction_edge_eV": 1.261, "optical_mass_in_electron_masses": 0.437, "unscreened_plasma_energy_eV": 2.02}, "undoped_with_rigid_bands": {"fermi_level_above_the_conduction_edge_eV": 1.258, "optical_mass_in_electron_masses": 0.438, "optical_mass_by_axis": {"across c": 0.43, "along c": 0.455}, "unscreened_plasma_energy_eV": 2.02, "states_at_the_fermi_level_per_eV_cm3": 2e+21}}, "band_at_the_fermi_surface": {"slope_over_the_undoped_band's": 1.0, "with_only_the_seven_nearest_put_down_to_the_array": 0.99, "with_the_array's_own_slowing": 0.99, "weight_kept_percent": 98, "on_the_dopant_percent": 0.8, "mostly_in_its_shell": "s", "on_the_replaced_atom_when_undoped_percent": 1.0}, "scattering_potential_for_electrons_eV_ang3": 34.0}, "agreement": "The methods agree on the number of free carriers. At the undoped lattice the gap narrows in HSE06, r²SCAN, TASK and LAK. Against the rigid bands', the optical mass changes by no more than 8% in HSE06, r²SCAN, TASK and LAK."}, "run_times": ["PBEsol relaxation of a doped cell in VASP, 6 runs (80 atoms): 452 to 898 s each on 8 vCPUs (AMD EPYC, Intel Xeon).", "r²SCAN relaxation of a doped cell in VASP, 2 runs (80 atoms): 2,772 to 4,928 s each on 32 vCPUs (AMD EPYC).", "r²SCAN bands of the doped cell in VASP (80 atoms): 784 s on 32 vCPUs (Intel Xeon).", "r²SCAN bands of the undoped cell in VASP (80 atoms): 609 s on 32 vCPUs (AMD EPYC).", "r²SCAN bands of the undoped cell with carriers in a uniform background in VASP (80 atoms): 519 s on 32 vCPUs (Intel Xeon).", "TASK bands of the doped cell in VASP (80 atoms): 872 s on 32 vCPUs (Intel Xeon).", "TASK bands of the undoped cell in VASP (80 atoms): 518 s on 32 vCPUs (AMD EPYC).", "TASK bands of the undoped cell with carriers in a uniform background in VASP (80 atoms): 908 s on 32 vCPUs (AMD EPYC).", "LAK bands of the doped cell in VASP (80 atoms): 571 s on 32 vCPUs (AMD EPYC).", "LAK bands of the undoped cell in VASP (80 atoms): 775 s on 32 vCPUs (Intel Xeon).", "LAK bands of the undoped cell with carriers in a uniform background in VASP (80 atoms): 551 s on 32 vCPUs (AMD EPYC).", "HSE06 bands of the doped cell in VASP (80 atoms): 13,915 s on 32 vCPUs (AMD EPYC).", "HSE06 bands of the undoped cell in VASP (80 atoms): 6,828 s on 32 vCPUs (AMD EPYC).", "HSE06 bands of the undoped cell with carriers in a uniform background in VASP (80 atoms): 6,782 s on 32 vCPUs (Intel Xeon).", "r²SCAN stress of the doped cell in VASP (80 atoms): 1,429 s on 16 vCPUs (Intel Xeon).", "r²SCAN stress of the undoped cell in VASP (80 atoms): 972 s on 16 vCPUs (AMD EPYC)."]}